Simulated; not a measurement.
{"formula": "Sr2Au2Bi", "space_group": "P4/mbm", "property": "Bader charges", "method": {"name": "r²SCAN+rVV10, with Bader's analysis of the density", "program": "our DFT code", "known_error": "In our tests on over 100 crystals, our DFT code's and VASP's mean charges of an element differed by 0.01 e in the median, and by about 0.3 e at most, in perchlorates, where our DFT code's match a calculation with all the electrons."}, "notes": ["A Bader charge is not an oxidation state: in a salt it's usually smaller, and in an alloy it also counts how the atoms share the space.", "Our own script averages the atoms' charges, and gives any maximum of the density on a bond between two like atoms of a non-metal or metalloid to those atoms.", "Electrons between the atoms, as in an electride, count as an atom's unless the density has a maximum there.", "The values leave out spin–orbit coupling."], "values": {"mean_charges_e": {"Sr": 1.4, "Au": -1.06, "Bi": -0.68}, "mean_basin_volumes_Å3": {"Sr": 19.0, "Au": 31.2, "Bi": 39.6}}, "structure": {"cell": {"a": 8.315, "c": 4.05}, "sites": [["Sr", "4g", 0.1789, 0.6789, 0], ["Au", "4h", 0.3822, 0.8822, 0.5], ["Bi", "2b", 0, 0, 0.5]], "relaxed_in": "r²SCAN+rVV10", "starting_structure": "a calculated one from the Alexandria database"}, "ground_state": {"method": "r²SCAN+rVV10", "program": "our DFT code", "energy_above_hull_meV_per_atom": 77, "magnetic_order": "none"}, "notes_on_the_results": {"notes": ["The remaining notes are on the crystal's structure and ground state.", "Another structure of this formula, one from OQMD in space group Cmmm, lies 65 meV per atom below the crystal."]}, "run_times": {"this_property": ["Our DFT code, r²SCAN+rVV10 single point with Bader charges (10 atoms, 350 k-points): 41 s on 4 vCPUs (Intel Xeon)."]}}